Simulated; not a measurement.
{"formula": "Ti5Ir6In", "space_group": "Cmmm", "property": "plasma frequency and Fermi velocity", "method": {"name": "r²SCAN", "program": "The DFT code and BoltzTraP2 26.3.1", "known_error": "In our tests on 28 metals, its plasma frequencies missed the measured ones by 13% in the median and were mostly too high, most of all in the magnets Fe and FeSn, at 1.7 and 2.6 times the measured."}, "notes": ["BoltzTraP2 interpolated the bands from 509 irreducible k-points. The sums over the Fermi surface are at 300 K, without spin–orbit coupling. The plasma frequency is Drude's, unscreened. All electrons are taken to have one mean free path λ, which isn't calculated. Correlations that make electrons heavier are left out."], "values": {"plasma_frequency_eV": 3.85, "rms_fermi_velocity_1e5_m_per_s": 3.88, "resistivity_times_mean_free_path_1e-16_ohm_m2": 13.8, "lowest_plasma_frequency_eV": 2.77, "highest_plasma_frequency_eV": 5.33, "resistivity_times_mean_free_path_along_best_axis_1e-16_ohm_m2": 7.74, "resistivity_times_mean_free_path_along_worst_axis_1e-16_ohm_m2": 24.9}, "structure": {"cell": {"a": 4.166, "b": 12.471, "c": 7.018}, "sites": [["Ti", "2a", 0, 0, 0], ["Ti", "4i", 0, 0.329, 0], ["Ti", "4j", 0, 0.3384, 0.5], ["Ir", "4l", 0, 0.5, 0.23], ["Ir", "8n", 0, 0.1707, 0.2546], ["In", "2d", 0, 0, 0.5]], "relaxed_in": "r²SCAN", "starting_structure": "a calculated one from the Alexandria database"}, "ground_state": {"method": "r²SCAN", "program": "dft", "energy_above_hull_meV_per_atom": 37, "magnetic_order": "none"}, "notes_on_the_results": {"notes": ["The plasma frequency is 5.33 eV along c, 2.90 along a and 2.77 along b, with a root mean square of 3.85. On their own k-mesh, these sums have 0.57 states per eV and atom at the Fermi level.", "The resistivity times λ is 7.74 × 10⁻¹⁶ Ω m² along c, 21.0 along a and 24.9 along b, with a harmonic mean of 13.8."]}, "run_times": {"this_property": ["r²SCAN single point with band energies, 5 runs (12 atoms, 240 k-points): from 12 s to 40 s (both of those: bands at 320 k-points) on 16 vCPUs, summing to 97 s.", "BoltzTraP2, band interpolation and Boltzmann transport, 3 runs (12 atoms, 9 bands): from 5 s (83 irreducible k-points) to 6 s (509 irreducible k-points) on 4 vCPUs (AMD EPYC), summing to 16 s.", "Together these used 27 vCPU-minutes."]}}